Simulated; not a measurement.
{"formula": "Ga3AlP4", "space_group": "P-43m", "property": "a dopant's or impurity's charge states, levels and formation energy", "of": {"defect": "Bi on P's site"}, "series": ["Guests on P's site in Ga3AlP4 (P-43m)", "Bi on P's site in different crystals"], "results": {"r²SCAN": {"method": {"name": "r²SCAN supercell at one k-point, searched from several starting structures in PBEsol, corrected for its size, and set against HSE06's band edges, with the energies of the states that are stable or nearly so from a larger supercell of 96 atoms", "program": "VASP 6.6.1 for the supercells and the alignment of the band edges, and our DFT code for the host's permittivities, gap in HSE06 and competing phases, with our own scripts for the search, the relaxations and the size correction", "known_error": "As it's run here, against 16 measured levels of s and p elements on a site (12 in Si or Ge), this method was 0.09 eV off on average, or 7% of the gap (34% at worst), where guessing mid-gap is 31% off. That passed our mark. It gave no value for 2 more. The tests of the method as it's run here weren't blind: the calculation, and our rules for which values count, were refined after results on those cases had been seen, though nothing was fitted to them. Formation energies were checked only for 8 interstitial 3d metals in Si, and were 0.43 eV (16%) from measured ones on average, and mostly too low.", "formation_energies": "They are VASP's, all lowered by 0.05 eV, which is our DFT code's difference from it on single points at a charge of 0, each with its own elements. That is because VASP's PAW files here are lighter."}, "values": {"host_band_gap_in_HSE06_eV": 2.29, "stable_charges": [0], "transition_levels": [], "formation_energy_with_fermi_level_at_valence_band_top_eV": {"0": 0.99}, "formation_energy_with_fermi_level_in_mid_gap_eV": 0.99, "growth_for_these_energies": {"favours_the_defect": "most", "chemical_potentials_from_elements_at_0_K_eV": {"Bi": -0.05, "P": -1.05}, "in_equilibrium_with": ["solid GaBi from the Materials Project", "solid GaP from the Materials Project"]}}, "bader_charges": {"method": "Bader's partition of r²SCAN's density in our DFT code, on VASP's structures and spins, in units of e. They are usually much smaller than formal charges.", "by_the_cell's_charge": {"0": {"guest": -0.75, "atom_that_it_replaces": -1.24, "nearest_neighbours": [{"element": "Ga", "count": 3, "mean_charge": 0.78, "in_the_perfect_crystal": 0.92}, {"element": "Al", "count": 1, "mean_charge": 2.14, "in_the_perfect_crystal": 2.21}]}}}, "second_code": {"method": "Our DFT code repeated the stable states in r²SCAN as single points on VASP's structures and spins, with its own PAW files and its own energies of the elements. It then searched each for a lower electronic state, with the spin free and the atoms held. The structures, the band edges, any change in a larger supercell and any hydrogen-like estimate are taken from the first calculation, so those aren't checked.", "formation_energy_from_the_elements_in_mid_gap": {"VASP_eV": 2.04, "dft_eV": 1.99, "difference_as_percent": -2.5}, "search_by_charge": {"0": "It found no state more than 0.05 eV lower."}}}, "HSE06": {"method": {"name": "HSE06 supercell at one k-point, with the atoms relaxed from where r²SCAN left them after a search in PBEsol, and corrected for its size, with r²SCAN's changes of energy in a larger supercell of 96 atoms", "program": "Our DFT code, after the semilocal runs in VASP 6.6.1, with our own scripts for the search, the relaxations and the size correction", "known_error": "As it's run here, against 18 measured levels of s and p elements on a site (13 in Si or Ge), this method was 0.08 eV off on average, or 9% of the gap (36% at worst), and mostly too high, where guessing mid-gap is 32% off. That passed our mark. The tests of the method as it's run here weren't blind: the calculation, and our rules for which values count, were refined after results on those cases had been seen, though nothing was fitted to them."}, "values": {"host_band_gap_eV": 2.29, "stable_charges": [0], "transition_levels": []}}, "DD-RSH-CAM": {"method": {"name": "DD-RSH-CAM supercell at one k-point, with the atoms relaxed from where r²SCAN left them after a search in PBEsol, and corrected for its size, with r²SCAN's changes of energy in a larger supercell of 96 atoms", "program": "Our DFT code, after the semilocal runs in VASP 6.6.1, with our own scripts for the search, the relaxations and the size correction", "known_error": "As it's run here, against 16 measured levels of s and p elements on a site (13 in Si or Ge), this method was 0.10 eV off on average, or 10% of the gap (42% at worst), and mostly too high, where guessing mid-gap is 31% off. That passed our mark. It gave no value for 2 more. The tests of the method as it's run here weren't blind: the calculation, and our rules for which values count, were refined after results on those cases had been seen, though nothing was fitted to them."}, "values": {"host_band_gap_eV": 2.37, "stable_charges": [0], "transition_levels": []}}}, "formation_energy_from_the_elements_in_mid_gap": {"about": "The guest comes from its element at 0 K, and any atom that it replaces returns to its own, so no compound limits their chemical potentials. The Fermi level is in the middle of HSE06's gap, and each method has its own lowest charge there. The elements have r²SCAN's structures and magnetic orders in each method, but for weak moments and moves worth under 0.05 eV, and any change that r²SCAN found in a larger supercell is added in each. Unless it's noted otherwise, the r²SCAN and rev-vdW-DF2 values are VASP's, shifted by our DFT code's difference from it on single points in r²SCAN. The HSE06 value comes from the same code and supercells as its levels, with no dispersion forces. The rev-vdW-DF2 value comes from single points in VASP on r²SCAN's structures and spins, at each charge within 0.5 eV of the lowest in r²SCAN. HSE06's and rev-vdW-DF2's formation energies haven't been checked against measurements.", "r²SCAN": {"program": "VASP, shifted towards our DFT code", "charge": 0, "energy_eV": 1.99}, "HSE06": {"program": "our DFT code", "charge": 0, "energy_eV": 1.95, "by_charge_with_fermi_level_at_valence_band_top_eV": {"0": 1.95}}, "rev-vdW-DF2": {"program": "VASP, shifted towards our DFT code", "charge": 0, "energy_eV": 1.96}, "agreement": {"on_the_sign": "they agree", "spread_eV": 0.04, "spread_as_percent_of_the_mean_size": 2}}, "explaining_quantities": {"about": "These are for the first supercell, and the charges that came out stable, except those whose energy is only an estimate. Each functional relaxes from the last one's structure, and stops once it's predicted to gain under 8 meV more (16 in r²SCAN, after its first step), so distances may be a few hundredths of an Å off its own minimum, or still the last one's. One k-point can split bonds that should be equal, by as much as 6% for a soft centre in a narrow gap, and so a splitting of that size doesn't show a real distortion. A guest's move off its site may be false too. Orbitals are Kohn–Sham ones at the supercell's one k-point, which misses the band edges, and count from that functional's own valence-band top with no correction for the cell's charge, so they aren't transition levels. The nearest atoms needn't all be bonded.", "host_band_edges_on_r²SCAN's_structure_with_the_mean_potentials_aligned": {"r²SCAN": {"valence_band_top_eV": 0.0, "conduction_band_bottom_eV": 1.89}, "HSE06": {"valence_band_top_eV": -0.26, "conduction_band_bottom_eV": 2.03}}, "host_static_permittivity_in_r²SCAN_principal_values": [10.9, 10.9, 10.9], "r²SCAN": {"moments_and_shares": "within VASP's atomic spheres", "nearest_atoms_of_the_replaced_atom_Å": {"Ga": [2.36, 2.36, 2.36], "Al": [2.36]}, "by_charge": {"0": {"no_atom_moved_in_this_functional": true, "nearest_atoms_Å": {"Ga": [2.6, 2.6, 2.6], "Al": [2.63]}, "guest_off_its_site_Å": 0.01, "largest_move_of_a_host_atom_Å": 0.27, "the_cell's_moment_μB": 0, "highest_filled_orbital": {"eV": -0.29, "percent_on_the_guest": 33}, "lowest_empty_orbital": {"eV": 2.07, "percent_on_the_guest": 3}}}}, "HSE06": {"moments_and_shares": "Hirshfeld's and Voronoi's, in our DFT code", "nearest_atoms_of_the_replaced_atom_Å": {"Ga": [2.36, 2.36, 2.36], "Al": [2.36]}, "by_charge": {"0": {"nearest_atoms_Å": {"Al": [2.59], "Ga": [2.61, 2.61, 2.61]}, "guest_off_its_site_Å": 0.02, "largest_move_of_a_host_atom_Å": 0.25, "the_cell's_moment_μB": 0, "highest_filled_orbital": {"eV": -0.32, "percent_on_the_guest": 20}, "lowest_empty_orbital": {"eV": 2.48, "percent_on_the_guest": 2}}}}, "DD-RSH-CAM": {"moments_and_shares": "Hirshfeld's and Voronoi's, in our DFT code", "nearest_atoms_of_the_replaced_atom_Å": {"Al": [2.35], "Ga": [2.37, 2.37, 2.37]}, "by_charge": {"0": {"no_atom_moved_in_this_functional": true, "nearest_atoms_Å": {"Ga": [2.6, 2.61, 2.61], "Al": [2.62]}, "guest_off_its_site_Å": 0.01, "largest_move_of_a_host_atom_Å": 0.27, "the_cell's_moment_μB": 0, "highest_filled_orbital": {"eV": -0.29, "percent_on_the_guest": 21}, "lowest_empty_orbital": {"eV": 2.6, "percent_on_the_guest": 2}}}}}, "structure": {"host": {"relaxed_in": "r²SCAN", "relaxed_by": "our DFT code", "cell": {"a": 5.459}, "sites": [["Ga", "3c", 0, 0.5, 0.5], ["Al", "1a", 0, 0, 0], ["P", "4e", 0.25, 0.25, 0.25]], "starting_structure": "an ordered model of a disordered alloy, made by putting other elements into a structure from the Materials Project or the Crystallography Open Database and relaxing it with the learned potential PET-OMat"}, "defect_in_r²SCAN": {"supercell_vectors_Å": [[-5.459, -5.459, 5.459], [-5.459, 5.459, 5.459], [-5.459, 0.0, -10.919]], "the_16_nearest_atoms_from_the_guest_by_charge_Å": {"0": [["Ga", -1.48, 1.52, 1.51], ["Ga", 1.5, 1.52, -1.48], ["Ga", 1.51, -1.49, 1.51], ["Al", -1.51, -1.52, -1.52], ["P", -2.76, 0.01, 2.76], ["P", 2.78, 0.01, -2.74], ["P", -2.77, -2.77, 0.01], ["P", -2.77, 0.02, -2.77], ["P", 2.78, -2.77, 0.01], ["P", 0.01, -2.78, -2.77], ["P", -2.77, 2.79, 0.01], ["P", 0.01, -2.78, 2.78], ["P", 0.01, 2.79, -2.77], ["P", 2.78, 0.02, 2.79], ["P", 2.79, 2.79, 0.01], ["P", 0.01, 2.8, 2.79]]}}}, "notes": {"on all the methods": ["Charges from +4 to −2 were calculated, in a supercell of 48 atoms whose images lie 9.5 Å apart. There, at one mean-value k-point, away from Γ, VASP relaxed 39 defect structures with PBEsol, and then, with r²SCAN, the best at each charge that the defect held. A relaxation stops, often at its first step in the second functional, once it is predicted to gain under 4 meV more in the first or 8 meV in the second (16 after its first step), and that gain is counted. One that runs out of steps may have up to 50 meV left. The size correction (after Kumagai and Oba) uses a static permittivity of 10.9. Of the structures in PBEsol, 8 began from random distortions, at charges of +1 and 0. Where PBEsol left other forms near the best there, the lowest few were relaxed in r²SCAN too. That stage found no clearly lower state that is counted.", "Spin–orbit coupling is left out, and could move a level in the 6p shell of Bi by half an eV or more, though hardly one in its 6s shell.", "An electron that might trap itself beside it wasn't sought.", "Only the nearest neighbours are listed, so longer bonds may be left out.", "Every value leaves out spin–orbit coupling, which in r²SCAN narrows the host's gap by 0.02 eV (1%).", "The host was relaxed with its symmetry kept. On a coarser k-mesh that both codes took, VASP's gap with the supercell's PAW files differs from our DFT code's in HSE06 by +0.000 eV (+0.0%), and in DD-RSH-CAM by +0.007 eV (+0.3%).", "DD-RSH-CAM's share of exact exchange comes from the electronic permittivity in r²SCAN, and wasn't made self-consistent. Fitted to the screening in the random-phase approximation on r²SCAN's bands, its inverse range is 1.25 Å⁻¹.", "The search can still miss a lower structure. In 91 settled defects of a random sample, twelve further random starting structures at each charge that they held lowered the least energy at some Fermi level by over 0.1 eV in 11, in r²SCAN's first supercell. The median of those falls was 0.4 eV (17% of the gap), and the largest 1.9 eV. Counting unstable charges too, 27 of 424 states fell by over 0.1 eV. This record's values include no such further random structures.", "To scale any error here, 0.1 eV is 4.4% of this crystal's gap in HSE06. The tests and other runs of ours that the methods' notes cite mostly used earlier builds of the programs."], "on r²SCAN": ["Aligned by the mean electrostatic potential, HSE06's valence-band top lies 0.26 eV below r²SCAN's, and its conduction-band bottom 0.14 eV above r²SCAN's, whose gap is 1.89 eV with the supercell's settings. Unless it is said below, a deep level stays put while those edges move, so its depth changes by that edge's shift.", "With r²SCAN, VASP also relaxed the states that are stable or nearly so in a larger supercell, of 96 atoms whose images lie 13.4 Å apart, and corrected them likewise. That changed their energies by +0.01 eV at 0. The results include those changes, while the structures are the first cell's. Any other charge takes the change of the nearest one that was repeated. Counting from the valence-band top, the first cell alone gave no level in the gap.", "The defect is neutral at every Fermi level, with no level in the gap. No positive state was found to be stable in the gap (though the crossing (+1/0) lies only 0.31 eV inside the valence band).", "At a charge of 0, it has 3 Ga at 2.60 Å and 1 Al at 2.63 Å, where P had 3 Ga at 2.36 Å and 1 Al at 2.36 Å.", "These energies put the crystal 3 meV per atom above its competing phases of other formulas, which is within the functional's error, so it is taken as level with them, which narrows the chemical potentials' range or fixes them.", "With the Fermi level at the valence-band top, the formation energy is 3.64 eV at a charge of +4 and 2.46 eV at +3. By these runs those charges are never stable, and in a larger cell the defect may not keep them.", "At a charge of +2 and +1, where it isn't stable, the last carriers may be the band's own, which only so small a cell holds near the defect.", "The chemical potentials rest on energies at 0 K in r²SCAN, by our DFT code, of the elements, the host and any competing phases, each relaxed within its symmetry and searched for lower magnetic states in small cells. Those phases were picked from lists of known and predicted crystals by earlier calculations and learned potentials' estimates, so one may have been missed. Unmeasured cells that seem to be only the host with a little of the guest weren't counted.", "The formation energy depends only on the difference between the two chemical potentials, and other pairs may give the same.", "The potentials depend on a compound of which our lists have no measured structure. If it isn't really so stable, the defect would usually cost less."], "on HSE06": ["Our DFT code then relaxed the perfect cell and five of the defect's structures in HSE06, on the same lattice. The perfect cell's atoms hardly moved. The valence-band top and the gap of 2.29 eV are HSE06's by our DFT code for the crystal's own cell, whose atoms were relaxed likewise, but on a k-mesh and with its symmetry kept. That hardly changed the gap.", "At each structure's end our DFT code searched for a lower electronic state, with the net spin free. The atoms were held in that search, so it can miss a state that is lower only once they have moved. For the states that count it found none more than 0.03 eV lower.", "With r²SCAN, VASP also relaxed the states that are stable or nearly so in a larger supercell, of 96 atoms whose images lie 13.4 Å apart, and corrected them likewise. That changed their energies by +0.01 eV at 0. HSE06 wasn't run in that cell, and its energies at those charges are given the same changes. Any other charge takes the change of the nearest one that was repeated.", "The defect is neutral at every Fermi level, with no level found in the gap. No positive state was found to be stable in the gap (though the crossing (+1/0) lies only 0.17 eV inside the valence band). No negative state was found to be stable in the gap.", "Counting from the valence-band top, the study from r²SCAN's energies, in the same gap, has no level in the gap.", "At a charge of 0, it has 1 Al at 2.59 Å and 3 Ga at 2.61 Å, where P had 3 Ga at 2.36 Å and 1 Al at 2.36 Å.", "The defect's own relaxation in HSE06 gained 0.23 eV at +4, 0.02 eV at +3, 0.01 eV at +2, 0.01 eV at +1 and 0.00 eV at 0."], "on DD-RSH-CAM": ["Our DFT code then relaxed the perfect cell and five of the defect's structures in DD-RSH-CAM, on the same lattice. The perfect cell's atoms moved by up to 0.01 Å, which gained 0.01 eV, and the defect's structures were given the same moves beforehand. The valence-band top and the gap of 2.38 eV are DD-RSH-CAM's by our DFT code for the crystal's own cell, whose atoms were relaxed likewise, but on a k-mesh and with its symmetry kept. That widened the gap by 0.01 eV. DD-RSH-CAM's share of exact exchange falls from 100% at short range to 11% at long range, which is the inverse of the crystal's electronic permittivity, and is half way between at 0.4 Å.", "At each structure's end our DFT code searched for a lower electronic state, with the net spin free. The atoms were held in that search, so it can miss a state that is lower only once they have moved. For the states that count it found none more than 0.03 eV lower.", "With r²SCAN, VASP also relaxed the states that are stable or nearly so in a larger supercell, of 96 atoms whose images lie 13.4 Å apart, and corrected them likewise. That changed their energies by +0.01 eV at 0. DD-RSH-CAM wasn't run in that cell, and its energies at those charges are given the same changes. Any other charge takes the change of the nearest one that was repeated.", "The defect is neutral at every Fermi level, with no level found in the gap. No positive state was found to be stable in the gap (though the crossing (+1/0) lies only 0.07 eV inside the valence band). No negative state was found to be stable in the gap.", "Counting from the valence-band top, the study from r²SCAN's energies, in HSE06's gap of 2.3 eV, has no level in the gap.", "At a charge of 0, it has 3 Ga at 2.61 Å and 1 Al at 2.62 Å, where P had 1 Al at 2.35 Å and 3 Ga at 2.37 Å.", "The defect's own relaxation in DD-RSH-CAM gained 0.19 eV at +4, 0.01 eV at +3, 0.01 eV at +2, 0.01 eV at +1 and 0.00 eV at 0."]}, "run_times": ["HSE06 single point, with a search for lower states, in our DFT code (48 atoms): 96 s on 8 vCPUs (AMD EPYC).", "HSE06 relaxation, with a search for lower states, in our DFT code, 6 runs (48 atoms): 35 to 647 s each on 8 vCPUs (AMD EPYC, Intel Xeon).", "HSE06 band edges of the host in our DFT code (8 atoms): 6 s on 16 vCPUs (AMD EPYC).", "HSE06 relaxation of the host's own cell in our DFT code (8 atoms): 9 s on 8 vCPUs (AMD EPYC).", "HSE06 band edges of the host in our DFT code (8 atoms): 7 s on 8 vCPUs (AMD EPYC).", "DD-RSH-CAM single point, with a search for lower states, in our DFT code (48 atoms): 88 s on 8 vCPUs (AMD EPYC).", "DD-RSH-CAM relaxation, with a search for lower states, in our DFT code, 6 runs (48 atoms): 55 to 1,462 s each on 8 vCPUs (AMD EPYC, Intel Xeon).", "DD-RSH-CAM band edges of the host in our DFT code (8 atoms): 7 s on 16 vCPUs (AMD EPYC).", "DD-RSH-CAM relaxation of the host's own cell in our DFT code (8 atoms): 35 s on 8 vCPUs (Intel Xeon).", "DD-RSH-CAM band edges of the host in our DFT code (8 atoms): 15 s on 8 vCPUs (AMD EPYC).", "HSE06 single point of a reference in our DFT code, 2 runs (2 to 4 atoms): 9 to 16 s each on 8 vCPUs (AMD EPYC).", "r²SCAN single point, with a search for lower states, in our DFT code, 2 runs (48 atoms): 23 to 35 s each on 8 vCPUs (AMD EPYC, Intel Xeon).", "r²SCAN single point of a reference in our DFT code, 2 runs (2 to 4 atoms): 3 to 6 s each on 8 vCPUs (AMD EPYC)."]}